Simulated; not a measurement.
{"formula": "Cu2CdSnS4", "space_group": "I-42m", "property": "point defect", "of": {"defect": "Cd on Cu's site"}, "method": {"name": "r²SCAN supercell at one k-point, searched from several starting structures in PBEsol, corrected for its size, and set against HSE06's band edges, with the energies of the states that are stable or nearly so from a larger supercell of 128 atoms", "program": "VASP 6.6.1, with our DFT code for the band edges and the permittivity, and pydefect 0.10.1 for the correction", "known_error": "This sort of defect wasn't checked systematically, but donors' levels deeper than 0.1 eV were 0.4 eV from measured ones on average, and anion vacancies' 0.6 eV; formation energies were 0.5 eV off for Schottky and Frenkel pairs, nearly all in halides, and a like calculation of neutral oxygen vacancies was 0.8 eV off; those tests had no larger supercell."}, "notes": ["Charges from +1 to −1 were calculated, in a supercell of 48 atoms whose images lie 10.4 Å apart. There, at one mean-value k-point, away from Γ, VASP relaxed eight defect structures with PBEsol, and then, with r²SCAN, the best at each charge that the defect held. A relaxation stops, often at its first step in the second functional, once it is predicted to gain under 4 meV more in the first or 8 meV in the second, and that gain is counted. One that runs out of steps may have up to 50 meV left. The size correction (after Kumagai and Oba) uses a static permittivity of 11.6 to 11.7 by axis, from our DFT code's perturbation theory with r²SCAN. That functional gives this crystal a direct gap of only 0.29 eV, so the permittivity is a rough one, from a coarse k-mesh that avoids the points of high symmetry.", "Only the nearest neighbours are listed, so longer bonds may be left out.", "The remaining notes are on the crystal's structure and ground state.", "r²SCAN puts Cu's and Ag's filled d levels too high, so such a compound's gap is typically 0.6 to 1.1 eV too narrow, and can close."], "caution": "Some of these results are doubtful; see the notes after them.", "structure": {"cell": {"a": 5.582, "c": 10.882}, "sites": [["Cu", "4d", 0, 0.5, 0.25], ["Cd", "2a", 0, 0, 0], ["Sn", "2b", 0, 0, 0.5], ["S", "8i", 0.2416, 0.2416, 0.3603]], "relaxed_in": "r²SCAN", "starting_structure": "a calculated one from the Materials Project"}, "values": {"host_band_gap_eV": 1.06, "stable_charges": [1, 0], "transition_levels": [{"charges": "+1/0", "above_valence_band_eV": 1.05, "below_conduction_band_eV": 0.01, "kind": "shallow donor"}], "formation_energy_with_fermi_level_at_valence_band_top_eV": {"+1": -0.2, "0": 0.85}, "formation_energy_with_fermi_level_in_mid_gap_eV": 0.33, "growth_for_these_energies": {"favours_the_defect": "most", "chemical_potentials_from_elements_at_0_K_eV": {"Cd": -0.78, "Cu": 0.0}, "in_equilibrium_with": ["the phases into which the crystal would decompose, in its place", "solid CdS from the Materials Project", "solid SnS from the Materials Project"]}}, "ground_state": {"method": "r²SCAN", "program": "our DFT code", "energy_above_hull_meV_per_atom": 6, "magnetic_order": "none"}, "notes_on_the_results": {"notes": ["Aligned by the mean electrostatic potential, HSE06's valence-band top lies 0.64 eV below r²SCAN's, and its conduction-band bottom 0.13 eV above r²SCAN's, whose gap is 0.30 eV with the supercell's settings. These values leave out spin–orbit coupling, which narrows the ground state's gap by 0.03 eV. Unless it is said below, a deep level stays put while those edges move, so its depth changes by that edge's shift.", "With r²SCAN, VASP also relaxed the states that are stable or nearly so in a larger supercell, of 128 atoms whose images lie 15.6 Å apart, and corrected them likewise. That changed their energies by 0.00 eV at +1. The results include those changes, while the structures and any other state's energy are the first cell's. Counting from the valence-band top, the first cell alone gave (+1/0) shallow, about 0.012 eV from the conduction-band bottom by a hydrogen-like model.", "The level (+1/0) is shallow: no deeper state of its electron was found by a search that began in PBEsol, and a hydrogen-like model with a calculated band mass of 0.12 free-electron masses binds it by roughly 0.012 eV.", "At a charge of +1, it has 4 S at 2.52 Å, where Cu had 4 S at 2.31 Å.", "These energies put the crystal 6 meV per atom above its competing phases of other formulas, which is within the functional's error, so it is taken as level with them, which narrows the chemical potentials' range or fixes them.", "At a charge of −1 the extra electrons spread widely from each of the search's usual starting structures that settled in PBEsol, whose conduction band lies too low. So four distorted starting structures were relaxed again at a k-point where that band lies 0.29 eV higher. None gave a settled structure with those electrons localised in the gap. A DX centre isn't ruled out.", "With the Fermi level less than 0.20 eV above the valence-band top its energy is below zero, so it would form until it had pushed the Fermi level back."]}, "run_times": {"this_property": ["Our DFT code, HSE06 single point with band energies (8 atoms, 5×5×5 k-mesh, bands at 2 k-points): 56 s on 16 vCPUs (AMD EPYC).", "Our DFT code, r²SCAN single point with band energies (8 atoms, 147 k-points, bands at 4 k-points): 10 s on 4 vCPUs (AMD EPYC).", "Our DFT code, r²SCAN DFPT permittivity and Born charges with their ground state (8 atoms, 75 k-points): 9.0 min on 4 vCPUs (AMD EPYC).", "Our DFT code, r²SCAN DFPT Γ-point phonons with their ground state (8 atoms, 75 k-points): 8.0 min on 16 vCPUs (AMD EPYC).", "pydefect, finite-size charge corrections, 11 runs: 2 to 4 s each on 4 vCPUs, summing to 28 s.", "Its runs, timed or not, include those on the perfect crystal, and any on an element, but not those behind its hull of competing phases."]}}